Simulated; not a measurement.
{"formula": "Ca3Zn2In4", "space_group": "C2/m", "property": "electric field gradients and quadrupole couplings", "method": {"name": "r²SCAN", "program": "dft", "known_error": "In our tests on 74 crystals, 83 quadrupole couplings of various elements lay typically 10% from the measured ones, and within 25% four times in five, though small ones can be far off."}, "notes": ["The gradients are for atoms at rest. Vzz is the tensor's principal value of largest size. A coupling is the size of eQVzz/h, for the isotope's tabulated quadrupole moment Q (Stone, IAEA, INDC(NDS)-0833, 2021). A site's number counts its element's sites in the structure's order.", "Spin–orbit coupling is left out, which can move the gradients at and beside In. In our tests it moved some heavy elements' by next to nothing, and Bi's in Bi₂Se₃ by over half."], "caution": "Some of these results are doubtful; see the notes after them.", "structure": {"cell": {"a": 11.131, "b": 4.744, "c": 9.242, "beta": 112.71}, "sites": [["Ca", "2a", 0, 0, 0], ["Ca", "4i", 0.3254, 0, 0.3517], ["Zn", "4i", 0.3994, 0, 0.7284], ["In", "4i", 0.0297, 0, 0.3593], ["In", "4i", 0.2578, 0, 0.9124]], "relaxed_in": "r²SCAN", "starting_structure": "a calculated one from the Alexandria database"}, "values": {"sites": {"Ca1": {"Vzz_1e21_V_per_m2": -0.76, "asymmetry": 0.94, "isotope": "43Ca", "quadrupole_coupling_size_MHz": 0.754, "highest_NQR_line_MHz": 0.146}, "Ca2": {"Vzz_1e21_V_per_m2": 0.6, "asymmetry": 0.25, "isotope": "43Ca", "quadrupole_coupling_size_MHz": 0.597, "highest_NQR_line_MHz": 0.127}, "Zn": {"Vzz_1e21_V_per_m2": 9.3, "asymmetry": 0.09, "isotope": "67Zn", "quadrupole_coupling_size_MHz": 27.4, "highest_NQR_line_MHz": 8.21}, "In1": {"Vzz_1e21_V_per_m2": 7.64, "asymmetry": 0.64, "Vzz_axis": "at 86° to its shortest bond (to Zn)", "isotope": "115In", "quadrupole_coupling_size_MHz": 143, "highest_NQR_line_MHz": 22.9}, "In2": {"Vzz_1e21_V_per_m2": 8.85, "asymmetry": 0.4, "Vzz_axis": "at 85° to its shortest bond (to Zn)", "isotope": "115In", "quadrupole_coupling_size_MHz": 165, "highest_NQR_line_MHz": 27.2}}}, "ground_state": {"method": "r²SCAN", "program": "dft", "energy_above_hull_meV_per_atom": 16, "magnetic_order": "none"}, "notes_on_the_results": {"notes": ["By Löwdin's projections, In1's p orbital along the axis of Vzz holds 0.86 electrons, and the two across it 0.99 each on average; In2's p orbital along the axis of Vzz holds 0.78 electrons, and the two across it 0.89 each on average. These counts move charge from anions to cations, so they compare only between sites with like neighbours, and to about 0.03 electron. In our tests an imbalance of under 0.2 electron followed the gradient poorly.", "At Ca1, Ca2 and Zn, a coarser mesh of k-points may change the gradient by up to a quarter, or by 0.04 × 10²¹ V/m² where it is small.", "Where the asymmetry is near 1, Vzz's sign and axis say little."]}, "run_times": {"this_property": ["r²SCAN single point with electric field gradients, 2 runs (9 atoms): 19 s (864 k-points) and 32 s (1,944 k-points) on 16 vCPUs (AMD EPYC).", "r²SCAN single point (9 atoms, 480 k-points): 15 s on 16 vCPUs (AMD EPYC).", "Together these used 18 vCPU-minutes."]}}